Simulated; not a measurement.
{"property": "migration barrier of a dopant or an impurity", "host": "SnO2", "host_structure": "rutile", "guest": "Cl", "defect": "interstitial Cl", "charge": 1, "unpaired_electrons": 0, "choice_of_charge": "A rough first look in r²SCAN tried the charges +1 and −1. This one was taken as the lowest of those over part of the gap. It needn't be the stable one at a given Fermi level.", "definition": "The highest point of the lowest path that was found on which the guest can travel without end in at least one direction, counted from the defect's lowest form (a form is a relaxed local minimum), at a fixed charge and spin. As for diffusion in equilibrium, the path needn't pass through that form, though a guest that starts there has to get out of it first. The guest may take a host atom's site while that atom stays beside it (within 3.3 Å for the lowest form, unless the path has a lower one, and about 4.7 Å on the way, or 0.3 Å more in the larger cell). It leaves out the energy to form the defect, and any trapping at others.", "method": "Plane-wave PAW DFT in our DFT code, on the host's r²SCAN lattice, with the supercell fixed and all atoms free. Forms were relaxed from many starts and joined by climbing-image elastic bands, in r²SCAN at 420 eV, in 72 sites with one mean-value k-point. The search then went on from its low forms and hops in 270 sites with one mean-value k-point. In all it took 123 relaxations and 95 bands in r²SCAN. r²SCAN's barrier is from single points on the deciding structures, at 520 eV with 2×2×2 k-points. HSE06's adds to each of those the change from r²SCAN to HSE06 in the 72-site cell, where both relaxed the forms and the bands. HSE06 had no search of its own. The barrier has no spin polarisation. Single points at 420 eV, with the searches' k-points, then tested the lowest form and the highest saddle against r²SCAN's triplet and, if that lay under 2.5 eV above, against a start with opposite spins. Warnings about magnetism can come from those. A charged cell has a uniform background, and no correction, which would nearly cancel in a barrier. There is no zero-point, thermal, spin–orbit or added dispersion term.", "known_errors": "Against measured barriers of interstitials, r²SCAN missed 13 in covalent semiconductors, mostly silicon, by 0.11 eV on average (at worst 0.75 too low); 5 of H, Li and He in TiO₂, SnO₂ and In₂O₃ by 0.42 eV on average (at worst 1.15 too low); and 10 loosely measured ones, most in nitrides, by 0.43 eV on average (at worst 1.15 too low). HSE06 did about as well. None was of a halogen or in HfO₂, ZrO₂ or Al₂O₃, and a measured barrier can include trapping or be along a harder direction. The search can miss a lower form or path. A second one, with other random starts and twice the effort, moved 3 of 97 barriers by over 0.1 eV. VASP, on the same structures, came within 0.02 eV of 18 r²SCAN barriers of closed-shell defects in hosts with a gap, on average, and 0.11 at worst.", "migration_barrier_eV": {"r2SCAN": 0.65, "HSE06": 0.74}, "r2SCAN_barrier_is_for_travel": "along [0 0 1]", "directions": {"about": "These are r²SCAN's as relaxed, and those by extent count from form A. Directions and planes are in the conventional cell, and stand for their equivalents, which together may span more dimensions than one path does. All but the lowest had a lighter search, and so are upper bounds.", "r2SCAN_barriers_by_extent_of_travel_eV": {"along [0 0 1]": 0.65, "in all three dimensions": 1.13}, "if_it_never_rests_on_a_host_site": {"r2SCAN_barrier_eV": 0.48, "from_a_form_whose_r2SCAN_energy_is_eV": 0.16, "which_is": "Cl between the sites. Nearest to the guest are 2 O at 1.88 to 1.91 Å."}}, "path": {"about": "Structures and energies here are r²SCAN's as relaxed, before the final single points, and energies count from form A. A letter stands for all of a form's copies by symmetry, and a hop may be taken either way. Up to five of the lowest forms are listed, with those on the path. Other atoms than those named may lie well off their sites.", "forms": {"A": {"r2SCAN_energy_eV": 0.0, "is": "Cl 0.3 Å from a site of O, with a displaced O atom 3.1 Å from it. Nearest to the guest are 3 Sn at 2.39 to 2.44 Å and 6 O at 2.73 to 2.95 Å."}, "B": {"r2SCAN_energy_eV": 0.04, "is": "Cl on a site of O, with a displaced O atom 2.8 Å from it. Nearest to the guest are 3 Sn at 2.38 to 2.47 Å and 5 O at 2.78 to 2.96 Å."}, "C": {"r2SCAN_energy_eV": 0.08, "is": "Cl 0.5 Å from a site of O, with a displaced O atom 2.8 Å from it. Nearest to the guest are 3 Sn at 2.37 to 2.47 Å and 7 O at 2.74 to 2.95 Å."}, "D": {"r2SCAN_energy_eV": 0.16, "is": "Cl between the sites. Nearest to the guest are 2 O at 1.88 to 1.91 Å."}, "E": {"r2SCAN_energy_eV": 0.18, "is": "Cl on a site of O, with a displaced O atom 3.0 Å from it. Nearest to the guest are 3 Sn at 2.37 to 2.42 Å and 5 O at 2.75 to 2.91 Å."}, "F": {"r2SCAN_energy_eV": 0.32, "is": "Cl between the sites. Nearest to the guest are 1 O at 1.70 Å."}}, "hops": [{"hop": 1, "between": ["D", "F"], "largest_moves": "Cl by 1.4 Å", "r2SCAN_energies_along_it_eV": [0.16, 0.22, 0.65, 0.54, 0.41, 0.32], "is_the_highest": true}, {"hop": 2, "between": ["D", "F"], "largest_moves": "Cl by 1.0 Å", "r2SCAN_energies_along_it_eV": [0.16, 0.19, 0.48, 0.39, 0.32]}], "a_sequence_of_hops_that_repeats": [1, 2], "at_the_highest_saddle": "Nearest to the guest are 1 O at 1.69 Å.", "r2SCAN_top_of_the_lowest_path_found_that_passes_through_A_as_relaxed_eV": 1.13}, "r2SCAN_as_relaxed_by_sites_in_the_supercell_eV": {"72": 0.64, "270": 0.65, "72, for the larger cell's form and saddle": 0.64}, "structures": {"about": "The cells are the host's r²SCAN ones. The atoms are those within 4.5 Å of the guest, in Å from it, as r²SCAN relaxed them. The saddle needn't lie beside the lowest form.", "space_group": "P4_2/mnm (136)", "conventional_cell_ang": [[4.76, 0.0, 0.0], [0.0, 4.76, 0.0], [0.0, 0.0, 3.2]], "supercell_ang": [[14.28, 0.0, 0.0], [0.0, 14.28, 0.0], [0.0, 0.0, 16.002]], "lowest_form": ["Cl 0.00 0.00 0.00", "Sn -1.31 -1.99 0.16", "Sn 1.38 1.00 -1.74", "Sn 1.36 0.99 1.76", "O -1.88 -0.22 -1.98", "O 2.15 1.77 0.02", "O -2.17 -0.76 1.66", "O -0.18 2.35 -1.62", "O -0.18 2.35 1.64", "O -0.30 -2.49 -1.56", "O -0.22 -2.53 1.72", "O -2.64 -1.12 -1.11", "O -2.60 1.72 0.02", "O 2.67 -0.57 -1.58", "O 2.66 -0.58 1.63", "O 0.30 -0.05 3.22", "O 0.40 -0.09 -3.21", "Sn -1.16 3.23 0.02", "O 2.10 -2.97 0.03", "Sn -1.08 -1.59 -3.25", "Sn -1.19 -1.53 3.27", "Sn 3.59 -1.53 0.03", "Sn -3.56 0.81 1.62", "Sn -3.63 0.92 -1.58", "O -2.69 -3.33 0.09", "O 2.21 1.83 -3.32", "O 2.20 1.81 3.35", "Sn 1.21 -3.93 -1.57", "Sn 1.25 -3.96 1.65", "O -2.60 1.73 3.21"], "highest_saddle": ["Cl 0.00 0.00 0.00", "O 0.29 1.56 0.60", "O 0.93 -1.66 -1.14", "Sn 2.13 -0.61 0.61", "O -2.25 0.67 -1.08", "O -1.66 -1.96 0.49", "Sn -0.84 2.23 -1.16", "O 0.93 -1.46 2.14", "O 0.21 1.09 -2.62", "O 2.66 0.43 -1.05", "O -2.11 0.52 2.09", "Sn -3.10 -0.42 0.51", "Sn 1.68 -0.45 -2.66", "Sn -0.81 2.13 2.22", "Sn -0.69 -2.93 -1.10", "O 2.65 0.51 2.16", "O -1.71 2.97 0.54", "Sn -0.66 -2.82 2.12", "O -1.57 -1.85 -2.64", "O 0.72 3.52 -1.10", "O 0.24 -3.78 0.53", "O 0.22 1.06 3.70", "O 3.35 -2.06 0.53", "Sn -3.06 -0.40 -2.68", "Sn 1.69 -0.43 3.75", "O 0.72 3.51 2.15", "O 3.13 2.87 0.53", "O -3.98 -1.34 -1.09", "O -1.66 2.97 -2.80", "O -1.56 -1.85 3.70"]}, "warnings_in_any_run_including_those_set_aside": {"cutoff_below_recommended": "The cutoff of 420 eV is below the recommended 500 eV.", "neb_end_point": "The first end point is at least 0.192 eV higher than another geometry on the same side of the energy maximum, so the barrier from this end point is underestimated.", "lost_moment": "An atom or the cell lost its initial magnetic moment."}, "run_times": ["a first look at one charge, with several r²SCAN relaxations side by side, in our DFT code (73 atoms): 143 s on 16 vCPUs (AMD EPYC).", "a stretch of the search, which is many r²SCAN relaxations and elastic bands, in our DFT code, 3 runs (73 to 271 atoms): 312 to 6,409 s each on 16 vCPUs (AMD EPYC).", "r²SCAN single point, in our DFT code, 2 runs (73 atoms): 17 s each on 16 vCPUs (AMD EPYC).", "r²SCAN single point, at the higher cutoff and on the finer mesh, in our DFT code, 5 runs (271 atoms): 372 to 391 s each on 16 vCPUs (AMD EPYC).", "relaxations in r²SCAN and then in HSE06, in our DFT code, 3 runs (73 atoms): 59 to 77 s each on 16 vCPUs (AMD EPYC).", "elastic bands in r²SCAN and then in HSE06, with their ends' relaxations, in our DFT code, 2 runs (73 atoms): 280 to 352 s each on 16 vCPUs (AMD EPYC).", "HSE06 single point, in our DFT code (73 atoms): 37 s on 16 vCPUs (AMD EPYC).", "r²SCAN single points that test a closed shell against spin-polarised states, in our DFT code, 3 runs (73 to 271 atoms): 39 to 745 s each on 16 vCPUs (AMD EPYC)."]}